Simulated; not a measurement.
{"formula": "Ho3Cu4Ge4", "space_group": "Immm", "property": "electric field gradients and quadrupole couplings", "method": {"name": "r²SCAN", "program": "our DFT code", "known_error": "In our tests on 74 crystals, 83 quadrupole couplings of various elements lay typically 10% from the measured ones, and within 25% four times in five, though small ones can be far off."}, "notes": ["The gradients are for atoms at rest. Vzz is the tensor's principal value of largest size. A coupling is the size of eQVzz/h, for the isotope's tabulated quadrupole moment Q (Stone, IAEA, INDC(NDS)-0833, 2021). A site's number counts its element's sites in the structure's order.", "In our tests on five metals of lanthanides with 4f in the core, each relaxed in both codes, our DFT code's and VASP's gradients at atoms other than the lanthanide and Pt differed by up to a quarter, and small ones and their asymmetries by more.", "Any hyperfine field from the 4f moments of Ho is left out.", "The remaining notes are on the crystal's structure and ground state.", "Ho is calculated as trivalent, with its 4f electrons held in the core, so their moment and levels are left out. Its PAW file is pslibrary's, regenerated with an added f projector that was set by agreement with VASP."], "caution": "Some of these results are doubtful; see the notes after them.", "structure": {"cell": {"a": 4.155, "b": 6.595, "c": 13.791}, "sites": [["Ho", "2a", 0, 0, 0], ["Ho", "4j", 0.5, 0, 0.3696], ["Cu", "8l", 0, 0.3107, 0.331], ["Ge", "4h", 0, 0.1914, 0.5], ["Ge", "4i", 0, 0, 0.2168]], "relaxed_in": "r²SCAN", "starting_structure": "a measured one from the Crystallography Open Database"}, "values": {"sites": {"Ho1": {"Vzz_1e21_V_per_m2": null}, "Ho2": {"Vzz_1e21_V_per_m2": null}, "Cu": {"Vzz_1e21_V_per_m2": -1.73, "asymmetry": 0.73, "Vzz_axis": "at 52° to its shortest bond (to Ge)", "isotope": "63Cu", "quadrupole_coupling_size_MHz": 9.21, "highest_NQR_line_MHz": 4.99}, "Ge1": {"Vzz_1e21_V_per_m2": 7.89, "asymmetry": 0.49, "isotope": "73Ge", "quadrupole_coupling_size_MHz": 37.4, "highest_NQR_line_MHz": 6.1}, "Ge2": {"Vzz_1e21_V_per_m2": 7.48, "asymmetry": 0.66, "isotope": "73Ge", "quadrupole_coupling_size_MHz": 35.5, "highest_NQR_line_MHz": 5.69}}}, "ground_state": {"method": "r²SCAN", "program": "our DFT code", "energy_above_hull_meV_per_atom": 0, "magnetic_order_without_4f_moments": "none"}, "notes_on_the_results": {"notes": ["In 10²¹ V/m², Vzz comes out as +6.05 (asymmetry 0.97) at Ho1 and +6.6 (asymmetry 0.10) at Ho2. That isn't given as a value, since the 4f electrons are frozen as a round shell, which leaves out their own gradient.", "By Löwdin's projections, Cu's d orbitals hold 9.71 electrons, and dxy + dx²−y² − (dxz + dyz)/2 − dz² is +0.01, with z along the axis of Vzz. These counts move charge from anions to cations, so they compare only between sites with like neighbours, and to about 0.03 electron. A positive imbalance makes Vzz more positive, but uneven p orbitals, which aren't counted, often outweigh it.", "At Ge1 and Ge2, a coarser mesh of k-points may change the gradient by up to a quarter, or by 0.04 × 10²¹ V/m² where it is small.", "Where the asymmetry is near 1, Vzz's sign and axis say little."]}, "run_times": {"this_property": ["Our DFT code, r²SCAN single point with electric field gradients (11 atoms, 1,024 k-points): 16 s on 16 vCPUs (AMD EPYC).", "Our DFT code, r²SCAN single point with electric field gradients (11 atoms, 480 k-points): 37 s on 4 vCPUs (AMD EPYC).", "Our DFT code, r²SCAN single point (11 atoms, 480 k-points): 54 s on 4 vCPUs (AMD EPYC).", "Together these used 10 vCPU-minutes."]}}